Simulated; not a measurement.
{"formula": "Ba3PbTa2O9", "space_group": "P-3m1", "property": "spin–orbit splittings at the band edges", "method": {"name": "r²SCAN with spin–orbit coupling", "program": "dft", "known_error": "In our tests on 11 semiconductors with no atom heavier than tellurium, r²SCAN's split-off energies were typically 5% under the measured ones (in Carrier and Wei, arXiv:cond-mat/0403409), while its gaps are usually too narrow, and its spin splittings have had only one test against measurement (Sakano et al., arXiv:1205.3005)."}, "notes": ["The bands, and so the gap, were made self-consistent with spin–orbit coupling, with no atom moved.", "The crystal has an inversion, which with time reversal keeps every level twofold, so no band's spins are split.", "The remaining notes are on the crystal's structure and ground state.", "The gap in r²SCAN is typically 20 to 30% too narrow, by our tests.", "With spin–orbit coupling a gap in r²SCAN is usually too narrow, so it needn't be nearer the real one than the gap without."], "values": {"r²SCAN_gap_without_the_coupling_eV": 3.0, "r²SCAN_gap_with_the_coupling_eV": 2.73, "valence_top_at": "A", "conduction_bottom_at": "H", "valence_spin_splitting_meV": 0, "valence_spin_splitting_coefficient_α_eV_Å": 0, "conduction_spin_splitting_meV": 0, "conduction_spin_splitting_coefficient_α_eV_Å": 0}, "structure": {"cell": {"a": 5.935, "c": 7.794}, "sites": [["Ba", "1a", 0, 0, 0], ["Ba", "2d", "1/3", "2/3", 0.2984], ["Pb", "1b", 0, 0, 0.5], ["Ta", "2d", "1/3", "2/3", 0.8385], ["O", "3e", 0.5, 0, 0], ["O", "6i", 0.1763, 0.8237, 0.7101]], "relaxed_in": "r²SCAN", "starting_structure": "a calculated one from the Alexandria database"}, "ground_state": {"method": "r²SCAN", "program": "dft", "energy_above_hull_meV_per_atom": 50, "magnetic_order": "none"}, "notes_on_the_results": {"notes": ["Without the coupling, the conduction edge at A has three levels within 186 meV. With it, the second pair of levels there lies 244 meV higher than the first, and the third 272 meV higher. The closest fit to one threefold level has a split-off energy of 173 meV. That doesn't count as a value, since the fit misses one of the levels by 28 meV.", "Without the coupling, the valence edge isn't a threefold level that lies clear of the other bands, so it gets no split-off energy."]}, "run_times": {"this_property": ["r²SCAN+SOC single point with band energies (15 atoms, 48 k-points, with a search for the band edges over many further k-points): 47 s on 16 vCPUs (Intel Xeon)."]}}